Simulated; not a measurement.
{"formula": "Y5CoGa2", "space_group": "Pbam", "property": "Bader charges", "method": {"name": "r²SCAN, with Bader's analysis of the density", "program": "our DFT code", "known_error": "In our tests on over 100 crystals, our DFT code's and VASP's mean charges of an element differed by 0.01 e in the median, and by about 0.3 e at most, in perchlorates, where our DFT code's match a calculation with all the electrons."}, "notes": ["Sites are numbered by element in the order of the structure's list, and are given only where an element's atoms differ by 0.05 e or more.", "A Bader charge is not an oxidation state: in a salt it's usually smaller, and in an alloy it also counts how the atoms share the space.", "Our own script averages the atoms' charges, and gives any maximum of the density on a bond between two like atoms of a non-metal or metalloid to those atoms.", "Electrons between the atoms, as in an electride, count as an atom's unless the density has a maximum there.", "The remaining notes are on the crystal's structure and ground state.", "r²SCAN puts the magnetic metals Cr, Fe and Co too low in energy beside many of their compounds, so one that has been made can seem unstable, most of all where that element is among its competing phases.", "r²SCAN can give a metal moments that are too large, or that the real one lacks, and can choose the wrong order."], "caution": "The crystal's structure or ground state is in some doubt; see the notes after the results.", "values": {"mean_charges_e": {"Y": 1.34, "Co": -2.48, "Ga": -2.12}, "charges_of_unlike_sites_e": {"Y1": 1.35, "Y2": 1.37, "Y3": 1.31}, "mean_basin_volumes_Å3": {"Y": 18.8, "Co": 33.3, "Ga": 34.9}}, "structure": {"cell": {"a": 6.871, "b": 12.213, "c": 4.696}, "sites": [["Y", "2a", 0, 0, 0], ["Y", "4g", 0.1328, 0.2879, 0], ["Y", "4h", 0.1795, 0.586, 0.5], ["Co", "2c", 0, 0.5, 0], ["Ga", "4h", 0.1009, 0.8404, 0.5]], "relaxed_in": "r²SCAN", "starting_structure": "a guess, made by putting other elements into a known structure and scaling its cell"}, "ground_state": {"method": "r²SCAN", "program": "our DFT code", "energy_above_hull_meV_per_atom": 49, "magnetic_order": "antiferromagnetic", "kind_of_order_is_decided_in_this_method": false}, "notes_on_the_results": {"notes": ["The remaining notes are on the crystal's structure and ground state.", "The magnetic order is undecided, since the lowest states are too close to rank with confidence."]}, "run_times": {"this_property": ["Our DFT code, r²SCAN single point with Bader charges (32 atoms, 126 k-points, spin-polarised): 5.7 min on 16 vCPUs (AMD EPYC)."]}}